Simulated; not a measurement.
{"formula": "CeRhSn", "space_group": "P-62m", "property": "magnetic ordering temperature, exchange couplings and magnons", "method": {"name": "r²SCAN linear response, with a classical Monte Carlo", "program": "The DFT code and UppASD 6.0.2"}, "notes": ["The spins are turned slightly, with all the electrons free to relax, and the energy is mapped on E = −Σ J e·e over pairs of unit vectors, so a positive J favours parallel spins.", "The response is on a k-mesh of 245 points, with 192 empty bands and a smearing of 0.1 eV.", "The Curie–Weiss temperature is much rougher than an ordering temperature, and can have the wrong sign where couplings compete.", "The remaining notes are on the crystal's structure and ground state.", "r²SCAN leaves the 4f electron of trivalent Ce at the Fermi level, which can make an insulator a metal. A partly filled 4f shell has several states in r²SCAN, and a calculation can end in one that is up to 0.1 eV per atom above the lowest.", "r²SCAN can give a metal moments that are too large, or that the real one lacks, and can choose the wrong order."], "caution": "Some of these results are doubtful; see the notes after them.", "structure": {"cell": {"a": 7.464, "c": 4.092}, "sites": [["Ce", "3f", 0.4153, 0, 0], ["Rh", "1a", 0, 0, 0], ["Rh", "2d", "1/3", "2/3", 0.5], ["Sn", "3g", 0.7501, 0, 0.5]], "relaxed_in": "r²SCAN", "starting_structure": "a calculated one from the Materials Project"}, "values": {"neel_temperature_K": null}, "measured": ["Measurements find no magnetic order, down to 0.05 K, by muon spin rotation (quoted by Shimura et al., arXiv:2010.03503, 2020)."], "ground_state": {"method": "r²SCAN", "program": "dft", "energy_above_hull_meV_per_atom": 0, "magnetic_order": "antiferromagnetic", "kind_of_order_is_decided_in_this_method": false}, "notes_on_the_results": {"notes": ["Because of the f moments of Ce, none of the figures below is given as a value.", "In this calculation it is a metal. Its spins are Ce 0.63 μB, with what they induce around them. Spin–orbit coupling is left out, and the functional describes the f moments of Ce badly, so what follows may be far from the truth.", "The chief couplings in meV, each with the first atom's number of such neighbours and how their spins lie: Ce–Ce +0.52 (1.33 at 3.89 Å, parallel), +0.17 (2.67 at 3.89 Å, opposed), −3.08 (0.667 at 4.09 Å, opposed), +0.25 (1.33 at 4.09 Å, opposed), +0.44 (2.67 at 5.65 Å, parallel), +0.13 (2.67 at 5.65 Å, opposed), +0.02 (2.67 at 5.65 Å, parallel), −0.19 (1.33 at 6.75 Å, opposed), −0.11 (2.67 at 6.75 Å, opposed), −0.39 to +0.10 (6 at 7.46 Å, 67% opposed), −0.20 (2.67 at 8.51 Å, parallel), −0.05 (6.67 at 8.51 Å, 60% opposed), +0.01 (2.67 at 8.51 Å, parallel). They are chosen by strength, number and nearness, and the strongest left out is Ce–Ce +0.28 (0.667 at 8.18 Å, parallel), −0.09 (1.33 at 8.18 Å, parallel).", "All of one atom's couplings add up to: Ce +3.08 meV. In such a sum each counts as positive where it favours this order. The model fades them out between 7 and 14 Å, and each sum is of the faded ones, though the chief couplings are given whole. Pairs that the crystal's symmetry relates have different couplings in this order, which no Heisenberg model on a rigid lattice would give. One cause may be that the order strains the cell, so that the pairs' lengths differ from those listed by up to 0.02 Å. The couplings are therefore averaged, and then add up to: Ce +2.22 meV. In the model, parallel spins lie 1.9 meV per spin above this order, with the structure held.", "Cooled in UppASD, the model ends in a spiral or canted state, under 0.01 meV per spin below this order. That gain is 0.2% of the cooled state's energy. In that state the Ce–Ce pairs at 5.65 Å that are parallel in this order have a mean cosine of +0.41, and the Ce–Ce pairs at 5.65 Å that are opposed in this order have a mean cosine of +0.05. That is for the averaged couplings. With those that were calculated, a small turn lowers this order's energy markedly, so a canted state or another order may lie lower.", "In a classical Monte Carlo (UppASD) the cooled state orders at 3.6 K, against 8.6 K in mean field. That state isn't the collinear order that was calculated. Couplings from small turns may not hold so far from the calculated order, so they suggest only that turning some spins would lower it. Moments this small change their size as they turn, which the model leaves out, so the temperatures may be wrong by a factor of two or more. The Curie–Weiss temperature is −6.7 K.", "The remaining notes are on the crystal's structure and ground state.", "Learned potentials relaxed some other structures of this formula and put them higher, and DFT didn't calculate them, so one may still be lower.", "The magnetic order is undecided, since the lowest states are too close to rank with confidence.", "In its magnetic order, a distortion strains the crystal by up to 0.2% and shifts atoms by up to 0.06 Å, which is averaged out in the structure that is given."]}, "run_times": {"this_property": ["r²SCAN single point (18 atoms, 48 k-points, spin-polarised, light settings): 2.6 min on 4 vCPUs (AMD EPYC).", "r²SCAN single point with exchange couplings (18 atoms, 245 k-points, spin-polarised): 38 min on 32 vCPUs (AMD EPYC).", "UppASD, classical Heisenberg Monte Carlo temperature scan with the model's ground state (6 spins and 534 couplings per cell, supercells of some thousands of spins): 26 s on 16 vCPUs (Intel Xeon).", "Together these used 21 vCPU-hours."]}}